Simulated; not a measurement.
{"formula": "Y5ScN6", "space_group": "C2/m", "property": "point defect", "of": {"defect": "Y on Sc's site"}, "method": {"name": "DD-RSH-CAM supercell at one k-point, with the atoms held where r²SCAN left them after a search in PBEsol, and corrected for its size", "program": "VASP 6.6.1, with our DFT code for the band gap and the permittivities, and pydefect 0.10.1 for the correction"}, "notes": ["Charges from +2 to −2 were calculated, in a supercell of 60 atoms whose images lie 9.7 Å apart. There, at one mean-value k-point, away from Γ, VASP relaxed 17 defect structures with PBEsol, and then, with r²SCAN, the best at each charge that the defect held. A relaxation stops, often at its first step in the second functional, once it is predicted to gain under 4 meV more in the first or 8 meV in the second, and that gain is counted. One that runs out of steps may have up to 50 meV left. The size correction (after Kumagai and Oba) uses a static permittivity of 94 to 135 by axis.", "An electron that might trap itself beside it wasn't sought. Only the nearest neighbours are listed, so longer bonds may be left out."], "values": {"host_band_gap_eV": 1.07, "stable_charges": [0], "transition_levels": []}, "structure": {"cell": {"a": 5.923, "b": 10.26, "c": 5.92, "beta": 109.47}, "sites": [["Y", "2a", 0, 0, 0], ["Y", "4g", 0, 0.335, 0], ["Y", "4h", 0, 0.1669, 0.5], ["Sc", "2d", 0, 0.5, 0.5], ["N", "4i", 0.2568, 0, 0.7452], ["N", "8j", 0.2443, 0.3375, 0.7455]], "relaxed_in": "r²SCAN", "starting_structure": "a calculated one from the Alexandria database"}, "ground_state": {"method": "r²SCAN", "program": "our DFT code", "energy_above_hull_meV_per_atom": 35, "magnetic_order": "none"}, "notes_on_the_results": {"notes": ["VASP then ran DD-RSH-CAM on one of the defect's structures and on the perfect cell, with the atoms held. Those are the states that were stable in r²SCAN or might become so, and the hybrid hasn't tested any other charge. The valence-band top is the perfect cell's highest level, moved by r²SCAN's step from its k-point to the true top, and the gap of 1.1 eV is DD-RSH-CAM's by our DFT code. DD-RSH-CAM's share of exact exchange falls from 100% at short range to 10% at long range, which is the inverse of the crystal's electronic permittivity, and is half way between at 0.3 Å.", "The defect is neutral at every Fermi level, with no level found in the gap. No positive state was found to be stable in the gap. No negative state was found to be stable in the gap.", "Counting from the valence-band top, the study from r²SCAN's energies, in HSE06's gap of 1.1 eV, has no level in the gap.", "At a charge of 0, it has 6 N at 2.39 to 2.47 Å, where Sc had 6 N at 2.36 Å.", "The remaining notes are on the crystal's structure and ground state.", "At its size, the gap in r²SCAN is typically 20 to 40% too narrow, by our tests, and can be under half the real one."], "on_the_method": {"known_error": "This sort of defect wasn't checked systematically, but donors' levels deeper than 0.1 eV were 0.4 eV from measured ones on average, and anion vacancies' 0.2 eV."}}, "run_times": {"this_property": ["Our DFT code, r²SCAN DFPT permittivity and Born charges with their ground state (12 atoms, 135 k-points, 525-point k-mesh for the density and further k-points of its own for the field's response): 82 s on 16 vCPUs (AMD EPYC).", "Our DFT code, RPA@r²SCAN dielectric matrix at one q-point with its ground state (12 atoms, 3 k-points, 707 empty bands, 150 eV screening cutoff): 7 s on 16 vCPUs (AMD EPYC).", "Our DFT code, DD-RSH-CAM single point (12 atoms, 100 k-points): 71 s on 16 vCPUs (AMD EPYC).", "Our DFT code, DD-RSH-CAM's screened stand-in single point with band energies (12 atoms, 100 k-points, bands at 5 k-points): 1.9 min on 16 vCPUs (AMD EPYC).", "Our DFT code, r²SCAN single point (12 atoms, 4×4×4 k-mesh): 7 s on 4 vCPUs (AMD EPYC).", "Our DFT code, HSE06 single point with band energies (12 atoms, 100 k-points, bands at 5 k-points): 63 s on 16 vCPUs (AMD EPYC).", "Our DFT code, r²SCAN single point with band energies (12 atoms, 5×5×5 k-mesh, bands at 4 k-points): 13 s on 4 vCPUs (AMD EPYC).", "Our DFT code, r²SCAN DFPT Γ-point phonons, permittivity and Born charges with their ground state (12 atoms, 135 k-points, 525-point k-mesh for the density and further k-points of its own for the field's response): 1.7 min on 16 vCPUs (AMD EPYC).", "pydefect, finite-size charge corrections, 16 runs: 2 to 3 s each on 4 vCPUs (Intel Xeon), summing to 33 s.", "Its runs, timed or not, include those on the perfect crystal, and the semilocal search for the defect's structures."]}}